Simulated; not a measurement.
{"formula": "CuRhO3", "space_group": "Cmmm", "property": "magnetic ordering temperature, exchange couplings and magnons", "method": {"name": "r²SCAN linear response, with a classical Monte Carlo", "program": "The DFT code and UppASD 6.0.2", "known_error": "Our tests had too few crystals with such spins to give its error, but a weak ferromagnet's temperature can be over ten times too high."}, "notes": ["These values belong to the calculated collinear order, which may well not be the real one, and another order would have others.", "The spins are turned slightly, with all the electrons free to relax, and the energy is mapped on E = −Σ J e·e over pairs of unit vectors, so a positive J favours parallel spins.", "The response is on a k-mesh of 1,024 points, with 112 empty bands and a smearing of 0.1 eV.", "The response leaves out the U with which the crystal was relaxed.", "The model leaves out anisotropy, which can hold a collinear order against a small gain.", "The Curie–Weiss temperature is much rougher than an ordering temperature, and can have the wrong sign where couplings compete.", "A coupling's neighbours are the number of such pairs that an atom of its first site has, on average.", "An element's sites are numbered as they come in the structure.", "The remaining notes are on the crystal's structure and ground state.", "r²SCAN+U can choose the wrong magnetic order, or give one to a crystal that really has none."], "caution": "Some of these results are doubtful; see the notes after them.", "values": {"curie_temperature_K": null, "mean_field_temperature_K": null, "curie_weiss_temperature_K": 86, "model_keeps_the_order": false, "magnon_bandwidth_meV": null, "mean_spins_within_spheres_μB": {"Cu1": 0.54}, "chief_couplings": [{"pair": "Cu1–Cu1", "distance_Å": 3.05, "neighbours": 2, "J_meV": 9.3}, {"pair": "Cu1–Cu1", "distance_Å": 5.99, "neighbours": 4, "J_meV": 2.6}, {"pair": "Cu1–Cu1", "distance_Å": 6.72, "neighbours": 8, "J_meV": -0.22}, {"pair": "Cu1–Cu1", "distance_Å": 7.06, "neighbours": 2, "J_meV": -2.3}]}, "structure": {"cell": {"a": 7.063, "b": 9.673, "c": 3.053}, "sites": [["Cu", "2a", 0, 0, 0], ["Cu", "2b", 0.5, 0, 0], ["Rh", "4f", 0.25, 0.25, 0.5], ["O", "4j", 0, 0.1423, 0.5], ["O", "8p", 0.1889, 0.3697, 0]], "relaxed_in": "r²SCAN+U (U = 3 eV on Cu)", "starting_structure": "a calculated one from the Alexandria database"}, "ground_state": {"method": "r²SCAN+U", "program": "dft", "energy_above_hull_meV_per_atom": 70, "magnetic_order": "ferrimagnetic", "kind_of_order_is_decided_in_this_method": false}, "notes_on_the_results": {"notes": ["An oxide or a halide without a gap is often a false metal, whose couplings can be far from the real crystal's.", "In this calculation it is a metal. The moment on Rh (0.20 μB) counts as induced, and not as a spin.", "All of one atom's couplings add up to: Cu1 +22.3 meV. The model fades them out between 7 and 14 Å, and each sum is of the faded ones, though the chief couplings are given whole.", "Cooled in UppASD, the model ends in a spiral with a period of about 19 Å, 1.8 meV per spin below this order. That gain is 13.8% of the cooled state's energy. In that state the Cu1–Cu1 pairs at 5.99 Å that are parallel in this order have a mean cosine of +0.42, and the Cu1–Cu1 pairs at 7.06 Å that are parallel in this order have a mean cosine of −0.65.", "In a classical Monte Carlo (UppASD) the cooled state orders at 51 K, against 100 K in mean field. Since that state isn't the collinear order that was calculated, neither of its temperatures is given as a value. Couplings from small turns may not hold so far from the calculated order, so they suggest only that turning some spins would lower it. Moments this small change their size as they turn, which the model leaves out, so the temperatures may be wrong by a factor of two or more.", "The remaining notes are on the crystal's structure and ground state.", "The crystal comes out as a metal with its U, which suits insulators: a U favours moments, and an order of charges or orbitals that would open a gap can be missed."]}, "run_times": {"this_property": ["r²SCAN single point (10 atoms, 144 k-points, spin-polarised, light settings): 17 s on 4 vCPUs (AMD EPYC).", "r²SCAN single point with exchange couplings (10 atoms, 1,024 k-points, spin-polarised): 12 min on 16 vCPUs (AMD EPYC).", "UppASD, classical Heisenberg Monte Carlo temperature scan with the model's ground state (1 spin and 56 couplings per cell, supercells of some thousands of spins): 29 s on 16 vCPUs (AMD EPYC).", "Together these used 3.3 vCPU-hours."]}}